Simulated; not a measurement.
{"formula": "LiSrScCl6", "space_group": "P-31c", "property": "relaxed structure and formation energy", "method": {"name": "r²SCAN+rVV10", "program": "dft"}, "notes": ["A learned potential took the relaxation's first steps, and DFT finished it. No distortion of lower symmetry was looked for, except any that an order of spins or orbitals brings, so the crystal may be unstable against one.", "The hull is built from a list of measured and predicted phases of these elements, in the same method. Most of those were relaxed by a learned potential and then loosely by DFT, which in a few left the potential's cell as it was.", "In our tests the cohesive energies of 22 transition metals missed by 0.4 eV per atom on average, and a compound carries its elements' errors in proportion.", "Our list of phases has no other structure of this formula, so none was compared.", "The gap of a halide in r²SCAN+rVV10 is typically 25 to 35% too narrow, by our tests."], "structure": {"cell": {"a": 6.485, "c": 12.416}, "sites": [["Li", "2c", "1/3", "2/3", 0.25], ["Sr", "2b", 0, 0, 0], ["Sc", "2d", "2/3", "1/3", 0.25], ["Cl", "12i", 0.0059, 0.3655, 0.6355]], "relaxed_in": "r²SCAN+rVV10", "before_relaxation": {"source": "a calculated one from the Alexandria database", "space_group": "P-31c", "cell": {"a": 6.594, "c": 12.594}, "sites": [["Li", "2c", "1/3", "2/3", 0.25], ["Sr", "2b", 0, 0, 0], ["Sc", "2d", "2/3", "1/3", 0.25], ["Cl", "12i", 0.0096, 0.3659, 0.6367]]}}, "values": {"formation_energy_eV_per_atom": -2.549, "energy_above_hull_meV_per_atom": 16, "cohesive_energy_eV_per_atom": 4.29, "band_gap_eV": 4.48, "gap_is_direct": false, "least_direct_gap_eV": 4.5, "density_g_per_cm3": 2.59, "volume_Å3_per_atom": 25.13, "magnetic_order": "none", "dimensions_of_bonding": 3, "is_polar": false, "nearest_neighbours_Å": {"Sc–Cl": 2.49, "Li–Cl": 2.54, "Sr–Cl": 2.89}, "neighbours": {"Li": "6 Cl at 2.54 Å [LiCl₆ octahedron, angles 83 to 94°]", "Sr": "6 Cl at 2.89 Å [SrCl₆ octahedron]", "Sc": "6 Cl at 2.49 Å [ScCl₆ octahedron, angles 85 to 94°]", "Cl": "1 Sc at 2.49 Å, 1 Li at 2.54 Å and 1 Sr at 2.89 Å"}, "shortest_distances_of_other_pairs_Å": {"Li–Sc": 3.74}, "lowest_mixture_of_other_formulas": [{"formula": "ScCl3", "space_group": "R-3", "share_of_atoms": 0.444, "formation_energy_eV_per_atom": -2.51, "structure_is_from": "the Materials Project"}, {"formula": "SrCl2", "space_group": "Pnma", "share_of_atoms": 0.333, "formation_energy_eV_per_atom": -2.932, "structure_is_by_analogy": true}, {"formula": "LiCl", "space_group": "Fm-3m", "share_of_atoms": 0.222, "formation_energy_eV_per_atom": -2.126, "structure_is_from": "the Materials Project"}], "energy_above_that_mixture_meV_per_atom": 16}, "notes_on_the_results": {"notes": ["Through its 6 Cl, Li shares edges with 3 Sc, and corners with 6 Sr. Through its 6 Cl, Sr shares corners with 6 Li and 6 Sc. Through its 6 Cl, Sc shares edges with 3 Li, and corners with 6 Sr.", "The formation energy is relative to bcc Li, fcc Sr (ferromagnetic in r²SCAN+rVV10, unlike the real metal; the moments lower that metal by about 8 meV per Sr atom), hcp Sc (ferromagnetic in r²SCAN+rVV10, unlike the real metal; the moments lower that metal by about 40 meV per Sc atom) and Cl₂ molecules.", "The SrCl₂ in the mixture lies 9 meV per atom below a measured form, which is in space group Fm-3m (COD 1541509).", "No moments survive from a start with parallel spins.", "The band gap is indirect, from a point near k = (0.27, 0, 0) to M. At their nearest, the two edges' k-points lie 0.25 Å⁻¹ apart. The least direct gap lies at M. Here k is in the reciprocal axes of the conventional cell."], "on_the_method": {"known_error": "On compounds with a large volume per atom in our tests, it missed measured formation enthalpies by 0.06 eV per atom and volumes by 1.7% on average. Its competing phases and elements may have used any of our builds. Put on one zero, their energies agreed within 0.13 meV per atom in nine of ten, but about one magnetic run in fifty ended in another state."}}, "run_times": {"relaxation_and_ground_state": ["The learned potential PET-MAD, first guess at the structure, which DFT may not use (18 atoms): 15 s on 4 vCPUs (Intel Xeon).", "r²SCAN+rVV10 single point (18 atoms, 32 k-points, spin-polarised): 34 s on 4 vCPUs (Intel Xeon).", "r²SCAN+rVV10 single point (18 atoms, 108 k-points): 10 s on 16 vCPUs (Intel Xeon).", "r²SCAN+rVV10 relaxation (18 atoms, 32 k-points, 5 steps): 15 s on 16 vCPUs (Intel Xeon).", "r²SCAN+rVV10 single point with band energies, 3 runs (18 atoms, 32 k-points): from 13 s (bands at 24 k-points) to 14 s (bands at 57 k-points) on 16 vCPUs (Intel Xeon), summing to 41 s.", "Together these used 21 vCPU-minutes."]}}